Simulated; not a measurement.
{"material": "VSn₂ on AlGaN₂(0001)", "family": "contacts to nitride semiconductors", "design": {"semiconductor": "AlGaN2", "face": "(0001)", "contact": "VSn2"}, "name": "VSn₂ on AlGaN₂(0001)", "semiconductor": "AlGaN2", "semiconductor_face": "(0001)", "contact": "VSn2", "contact_structure": "relaxed from COD 1528218", "contact_space_group": "Fddd", "spin": "none, so any magnetic order is left out", "terminating_element": null, "segregated_element": null, "method": "Periodic cells of alternating semiconductor and contact, each with two interfaces and its own orientation of the contact, which takes the strain. The learned potential PET-MAD chose each cell's endings and arrangement. Our DFT code then relaxed all but the semiconductor's middle in r²SCAN (PAW, 480 eV). A barrier joins r²SCAN's Fermi level to the bulk's HSE06 band edges through the electrostatic potential in that middle, with spin–orbit coupling in the valence edge. It is the named face's, and the interface energy is the mean of that face's and the opposite one's. The interface energy is against the bulk semiconductor and the strained contact, whose strain energy is the learned potential's, at the chemical potentials given, which are in the middle of any range that is left free, and against the pure element for any added atoms. That with no reservoir has each cell at the potentials that favour it least, of those that the two crystals allow with the difference between the two mixed elements held as given. A relaxation has settled once its forces are under 0.12 eV/Å and the next step promises under 0.03 eV, or once they are under 0.35 eV/Å and two steps have gained under 0.03 eV.", "check_against_measurements": {"summary": "This method failed its comparison with measurements on such contacts. Against published electron barriers of 13 contacts on GaN and AlN, it was 1.16 eV off (root mean square), though studies of n-type and p-type layers differ by more than that among themselves. Within one study, the difference between two contacts was 1.00 eV off, which is worse than the 0.42 eV of predicting none. AlGaN₂, BN, most compounds and interface energies are unchecked. That comparison came before the search was made to favour stoichiometric faces, and a rerun of most of its cases was still worse than predicting none. The calculated gaps of GaN and AlN are 3.15 and 5.61 eV, against a measured 3.43 (Liu et al., MRS Proceedings) and 6.02 (Physical Review B 82, 075208, 2010). So these values are this method's, and aren't known to be a real contact's.", "properties": {}}, "notes": ["with one cell, the barrier is that of the arrangement found, and another search could give a different one", "across this face the ordered alloy is a stack of pure planes, and each face is tried with only three of its four endings, so which parent compound's layer the contact meets, and a surplus of up to a plane, needn't be a preference", "on this polar face the barrier is rough, as the potential's slope in the semiconductor's middle is followed in a straight line to the face", "every interface is clean and at 0 K; the search lets the outer 3 to 4 Å of each crystal mix, which for a reactive metal can take up most or all of the contact, as that may be only 11 Å thick", "the search is short and can miss the lowest arrangement, and the barriers have no image lowering or band bending", "the k-mesh is shifted to leave out the zone's centre, so states at a band's very edge aren't sampled; a negative barrier means that the Fermi level lies in the band, and its size is rough", "VASP supplied the band edges' small steps from the k-mesh to the true extrema, and the spin–orbit shift", "the two mixed elements' chemical potentials differ as the energies of formation of AlN and GaN do, or as nearly as the contact allows", "in choosing the cells, any more or less N than a stoichiometric face has was priced at whichever end of the semiconductor's range of chemical potentials favours it least", "AlGaN₂ is an ordered crystal, which stands for the alloy with equal parts", "the search could add or remove outer atoms, so the element that meets the contact needn't be the one that usually ends this face"], "electron_barrier_eV": 0.48, "hole_barrier_eV": 3.71, "hse06_band_gap_eV": 4.18, "interface_energy_J_per_m2": 1.31, "interface_energy_with_no_reservoir_J_per_m2": 1.36, "values_are": "means over the cells", "cells_without_a_result": 0, "barrier_standard_error_eV": 0.27, "barrier_standard_error_is": "from the 0.27 eV by which such a contact's cells usually scatter", "chemical_potentials_against_the_elements_eV": {"Al": -2.6, "Ga": -0.65, "N": -0.65, "V": -0.15, "Sn": -0.08}, "cells": [{"contact_face": "(001)", "contact_strains_percent": [0.2, -1.1], "area_angstrom2": 25.7, "formula": "Al12Ga15N27Sn18V8", "electron_barrier_eV": 0.48, "hole_barrier_eV": 3.71, "interface_energy_J_per_m2": 1.31, "rough_electron_barrier_at_the_opposite_face_eV": 2.95, "k_mesh": [6, 6, 1], "largest_force_eV_per_angstrom": 0.069, "relaxation_settled": true, "thickest_mixed_layer_angstrom": 0.0, "contact_atoms": 26, "contact_atoms_over_3.6_angstrom_from_the_semiconductors": 21, "structure_from_the_learned_potential": {"lattice_angstrom": [[0.0, 5.448, 0.0], [-4.718, -2.724, 0.0], [1.542, -0.871, 44.43]], "species": ["Sn", "V", "V", "Sn", "Sn", "Sn", "N", "N", "N", "Ga", "Ga", "Ga", "N", "N", "N", "Al", "Al", "Al", "N", "N", "N", "Ga", "Ga", "Ga", "N", "N", "N", "Al", "Al", "Al", "N", "N", "N", "Ga", "Ga", "Ga", "N", "N", "N", "Al", "Al", "Al", "N", "N", "N", "Ga", "Ga", "Ga", "N", "N", "N", "Al", "Al", "Al", "N", "N", "N", "Ga", "Ga", "Ga", "Sn", "Sn", "Sn", "V", "V", "Sn", "Sn", "Sn", "Sn", "V", "V", "Sn", "Sn", "Sn", "Sn", "V", "V", "Sn", "Sn", "Sn"], "cartesian_positions_angstrom": [[-0.786, 1.36, -15.723], [-3.187, 2.678, -14.812], [-0.736, 4.092, -14.774], [-3.128, -0.032, -14.206], [-1.512, 2.606, -12.594], [-0.069, 0.105, -12.574], [-1.579, 2.73, -10.492], [-4.713, 2.716, -10.48], [-3.149, -0.003, -10.529], [-3.145, 1.753, -9.858], [-1.629, -0.881, -9.858], [-4.669, -0.877, -9.849], [-3.144, 1.821, -7.892], [-1.568, 4.536, -7.892], [-0.007, 1.812, -7.888], [-3.145, -0.0, -7.322], [0.0, -0.002, -7.319], [-1.574, 2.724, -7.317], [-3.146, 0.0, -5.427], [-0.001, 0.0, -5.424], [-1.574, 2.724, -5.423], [-4.718, -0.907, -4.761], [-1.574, 4.54, -4.761], [-3.147, 1.816, -4.761], [-4.718, -0.908, -2.798], [-1.573, 4.54, -2.798], [-3.145, 1.816, -2.798], [-3.145, 0.0, -2.226], [0.0, 0.0, -2.226], [-1.573, 2.724, -2.226], [-3.145, 0.0, -0.334], [0.0, 0.0, -0.334], [-1.573, 2.724, -0.334], [-4.718, -0.908, 0.334], [-1.573, 4.54, 0.334], [-3.145, 1.816, 0.334], [-4.718, -0.908, 2.3], [-1.573, 4.54, 2.3], [-3.145, 1.816, 2.3], [-3.145, 0.0, 2.872], [0.0, 0.0, 2.872], [-1.573, 2.724, 2.872], [-3.142, -0.002, 4.781], [-0.006, -0.002, 4.782], [-1.574, 2.73, 4.782], [-4.718, -0.907, 5.404], [-1.574, 4.542, 5.427], [-3.146, 1.816, 5.404], [-3.145, 1.815, 7.386], [-4.716, -0.908, 7.386], [-1.574, -0.908, 7.46], [-1.572, 2.693, 7.929], [-4.691, -2.709, 7.931], [-3.172, 0.017, 7.938], [-1.57, 2.696, 9.857], [-4.693, 2.736, 9.861], [-3.174, 0.018, 9.874], [-1.575, -0.908, 10.17], [-0.007, 1.809, 10.614], [-3.139, 1.828, 10.616], [0.017, 1.894, 13.266], [-3.195, 1.779, 13.27], [-1.593, -0.896, 14.923], [-3.959, -2.25, 15.532], [-1.582, 1.826, 15.572], [-3.947, 0.473, 16.444], [-0.791, 0.476, 17.927], [-2.39, 3.182, 17.923], [-3.949, 0.468, 19.472], [-1.596, -0.897, 20.217], [-3.951, -2.257, 20.3], [-1.59, 1.828, 21.033], [-3.149, -0.894, 22.59], [-0.034, 4.554, 22.587], [-1.592, 1.825, 24.145], [-3.959, 0.472, 24.882], [-1.589, -0.899, 24.962], [-3.951, -2.254, 25.706], [-0.791, 3.179, 27.267], [-2.391, 0.472, 27.247]]}, "structure_relaxed_in_r2scan": {"lattice_angstrom": [[0.0, 5.448, 0.0], [-4.718, -2.724, 0.0], [1.532, -0.886, 44.477]], "species": ["Sn", "V", "V", "Sn", "Sn", "Sn", "N", "N", "N", "Ga", "Ga", "Ga", "N", "N", "N", "Al", "Al", "Al", "N", "N", "N", "Ga", "Ga", "Ga", "N", "N", "N", "Al", "Al", "Al", "N", "N", "N", "Ga", "Ga", "Ga", "N", "N", "N", "Al", "Al", "Al", "N", "N", "N", "Ga", "Ga", "Ga", "N", "N", "N", "Al", "Al", "Al", "N", "N", "N", "Ga", "Ga", "Ga", "Sn", "Sn", "Sn", "V", "V", "Sn", "Sn", "Sn", "Sn", "V", "V", "Sn", "Sn", "Sn", "Sn", "V", "V", "Sn", "Sn", "Sn"], "cartesian_positions_angstrom": [[-0.788, 1.365, -15.714], [-3.15, 2.719, -14.821], [-0.784, 4.09, -14.786], [-3.147, -0.002, -14.104], [-1.489, 2.589, -12.59], [-0.08, 0.14, -12.588], [-1.578, 2.737, -10.477], [-4.708, 2.711, -10.476], [-3.148, -0.003, -10.512], [-3.144, 1.759, -9.861], [-1.621, -0.881, -9.86], [-4.673, -0.883, -9.854], [-3.145, 1.825, -7.88], [-1.568, 4.535, -7.879], [-0.003, 1.812, -7.879], [-3.143, 0.002, -7.329], [-0.001, -0.001, -7.32], [-1.572, 2.723, -7.32], [-3.145, 0.0, -5.421], [0.0, 0.001, -5.416], [-1.573, 2.724, -5.415], [-4.717, -0.907, -4.769], [-1.573, 4.541, -4.77], [-3.146, 1.815, -4.77], [-4.718, -0.908, -2.798], [-1.573, 4.54, -2.798], [-3.145, 1.816, -2.798], [-3.145, 0.0, -2.226], [0.0, 0.0, -2.226], [-1.573, 2.724, -2.226], [-3.145, 0.0, -0.334], [0.0, 0.0, -0.334], [-1.573, 2.724, -0.334], [-4.718, -0.908, 0.334], [-1.573, 4.54, 0.334], [-3.145, 1.816, 0.334], [-4.718, -0.908, 2.3], [-1.573, 4.54, 2.3], [-3.145, 1.816, 2.3], [-3.145, 0.0, 2.872], [0.0, 0.0, 2.872], [-1.573, 2.724, 2.872], [-3.141, -0.002, 4.774], [-0.003, -0.002, 4.777], [-1.572, 2.728, 4.777], [-4.716, -0.908, 5.416], [-1.574, 4.541, 5.436], [-3.144, 1.814, 5.416], [-3.142, 1.813, 7.382], [-4.715, -0.909, 7.382], [-1.575, -0.906, 7.427], [-1.569, 2.699, 7.949], [-4.694, -2.714, 7.949], [-3.17, 0.014, 7.966], [-1.564, 2.699, 9.851], [-4.694, 2.729, 9.85], [-3.17, 0.015, 9.883], [-1.572, -0.909, 10.232], [-0.012, 1.796, 10.649], [-3.135, 1.837, 10.648], [0.005, 1.92, 13.279], [-3.232, 1.763, 13.278], [-1.614, -0.881, 14.913], [-3.97, -2.247, 15.55], [-1.618, 1.844, 15.582], [-3.974, 0.481, 16.451], [-0.803, 0.488, 17.926], [-2.419, 3.191, 17.929], [-3.97, 0.478, 19.465], [-1.608, -0.881, 20.223], [-3.975, -2.248, 20.333], [-1.613, 1.841, 21.011], [-3.173, -0.88, 22.608], [-0.05, 4.563, 22.613], [-1.611, 1.841, 24.208], [-3.963, 0.472, 24.891], [-1.62, -0.879, 24.98], [-3.972, -2.247, 25.779], [-0.805, 3.207, 27.301], [-2.42, 0.468, 27.301]]}}], "run_times": ["structure search with the learned potential PET-MAD (80 atoms): 484 s on 16 vCPUs (AMD EPYC).", "r²SCAN relaxation in our DFT code (80 atoms): 307 s on 16 vCPUs (Intel Xeon).", "r²SCAN single point in our DFT code (80 atoms): 449 s on 16 vCPUs (AMD EPYC)."]}